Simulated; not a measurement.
{"formula": "Ti6C5", "space_group": "C2/m", "property": "surface energy and work function", "of": {"face": "(0 0 1)", "termination": "half a plane of C, with 3 Ti at 1.29 Å beneath it as cut"}, "method": {"name": "r²SCAN on a slab", "program": "dft", "known_error": "In our r²SCAN tests, work functions were 0.2 eV too low on average and up to 0.7 (37 faces of 16 crystals), and five elements' mean surface energies within 21% of measurement; compounds' are untested."}, "notes": ["The surface stress is rough: in our test on one face of a metal, it went from 0.8 to 1.9 N/m with the mesh and the thickness.", "The cut leaves half of one plane on each side, and a face that ends in a whole plane can have very different values.", "The cut breaks 36.9 Ti–Ti (3.00 to 3.19 Å) and 24.6 Ti–C (2.14 to 2.17 Å) bonds per nm², for the two new faces together.", "The slab is bare and stoichiometric. A learned potential (PET-OMat) chose its cut and starting positions, from which r²SCAN relaxed it. A reconstruction may have been missed, and no other thickness was tried."], "structure": {"cell": {"a": 5.316, "b": 9.181, "c": 5.313, "beta": 109.61}, "sites": [["Ti", "4i", 0.2369, 0, 0.7637], ["Ti", "8j", 0.2389, 0.1755, 0.2455], ["C", "2a", 0, 0, 0], ["C", "4g", 0, 0.3333, 0], ["C", "4h", 0, 0.1667, 0.5]], "relaxed_in": "r²SCAN", "starting_structure": "a calculated one, made by putting other elements into a structure from the Materials Project or the Crystallography Open Database and relaxing it with the learned potential PET-OMat", "slab": {"atoms": 33, "thickness_A": 15.0, "surface_cell": {"a": 5.3, "b": 5.3, "gamma": 119.9}}}, "values": {"surface_energy_J_per_m2": 3.28, "work_function_eV": 4.97, "tensile_surface_stress_averaged_over_directions_N_per_m": -0.8, "outer_atoms_move_out_from_slab_middle_A": {"C": -0.24}}, "ground_state": {"method": "r²SCAN", "program": "dft", "energy_above_hull_meV_per_atom": 0, "magnetic_order": "none"}, "run_times": {"this_property": ["The learned potential PET-OMat, first guess at the structure, which DFT may not use (11 atoms): 9 s on 4 vCPUs (Intel Xeon).", "The learned potential PET-OMat, screening and relaxations of candidate slabs, 3 runs (at most 112 atoms): from 41 s (1 face) to 5.3 min (17 faces) on 16 vCPUs, summing to 6.7 min.", "r²SCAN relaxation in a fixed cell, 2 runs (55 atoms, cell with vacuum, 4 steps): 40 s (30 k-points) and 42 s (24 k-points) on 16 vCPUs (AMD EPYC).", "r²SCAN single point, 2 runs: 47 s (11 atoms, 1,680 k-points) and 73 s (55 atoms, 56 k-points, cell with vacuum) on 16 vCPUs (AMD EPYC).", "r²SCAN single point, 2 runs: 1.8 min (55 atoms, 54 k-points, cell with vacuum) and 1.8 min (11 atoms, 1,620 k-points) on 4 vCPUs.", "r²SCAN relaxation in a fixed cell (33 atoms, 49 k-points, cell with vacuum, 4 steps): 34 s on 16 vCPUs (AMD EPYC).", "r²SCAN single point, 2 runs: 19 s (11 atoms, 1,573 k-points) and 44 s (33 atoms, 121 k-points, cell with vacuum) on 16 vCPUs (AMD EPYC).", "Together these used 3.4 vCPU-hours.", "These runs were for 3 cuts of its faces together."]}}